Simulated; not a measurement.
{"formula": "YPd2F8", "space_group": "C2/m", "property": "magnetic moments under pressure", "method": {"name": "r²SCAN, from cells of slightly less and more volume with the shape and atoms relaxed, at 0 K", "program": "dft", "known_error": "In our tests of r²SCAN on three strongly magnetic metals, the net moment's fall with pressure was within 12% of the measured one in two of them, but three times too small in YFe₂, and in 29 crystals whose d ln m/d ln V was 1 or more, another meta-GGA found no magnetic order in half, and typically differed by a factor of two in the rest."}, "notes": ["The remaining notes are on the crystal's structure and ground state.", "Without a U, r²SCAN can turn an insulating oxide or halide with moments into a metal.", "r²SCAN can give a metal moments that are too large, or that the real one lacks, and can choose the wrong order."], "structure": {"cell": {"a": 9.282, "b": 7.097, "c": 4.913, "beta": 99.37}, "sites": [["Y", "2a", 0, 0, 0], ["Pd", "4i", 0.3792, 0, 0.738], ["F", "4i", 0.1666, 0, 0.7388], ["F", "4i", 0.4099, 0, 0.2527], ["F", "8j", 0.1188, 0.2224, 0.2506]], "relaxed_in": "r²SCAN", "starting_structure": "a calculated one from the Alexandria database"}, "values": {"log_moment_slope_with_log_volume": 0.52, "hydrostatic_bulk_modulus_GPa": 32.1}, "ground_state": {"method": "r²SCAN", "program": "dft", "energy_above_hull_meV_per_atom": 111, "magnetic_order": "antiferromagnetic"}, "notes_on_the_results": {"notes": ["With 2% less and more volume (steps of 0.02 in ln V), and the shape and atoms relaxed, in the same magnetic order, the pressure changes by +0.70 and −0.59 GPa, which is a bulk modulus of 32.1 GPa. Each 1% of volume changes a by 0.53%, b by −0.01% and c by 0.28%, and the angles too.", "The integral of the spin density's size, which is 0.09 μB per atom, changes by −1.12% when squeezed and by +0.97% when stretched, so d ln m/d ln V is 0.52.", "The remaining notes are on the crystal's structure and ground state.", "The ground state's Fermi level lies about 0.5 eV below a gap of about 0.4 eV, with 1 hole between them for every 11 atoms."]}, "run_times": {"this_property": ["r²SCAN relaxation in a fixed cell, 9 runs (11 atoms, 600 k-points, spin-polarised): from 36 s (2 steps) to 95 s (4 steps) on 16 vCPUs, summing to 9.4 min."]}}